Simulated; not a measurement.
{"formula": "Zr5VAu2", "space_group": "P-4m2", "property": "magnetic ground state among collinear orders", "method": {"name": "r²SCAN", "program": "dft", "known_error": "On metals of V to Ni other than oxides and halides in our tests, it told rightly whether a magnet has a net moment or is an antiferromagnet in 82 of 96, made strong magnets' net moments 14% too large on average, and gave moments to 13 of 22 that have no magnetic order. Its competing phases and elements may have used any of our builds. Put on one zero, their energies agreed within 0.13 meV per atom in nine of ten, but about one magnetic run in fifty ended in another state."}, "notes": ["The moments are spins alone, and a site's is that within a sphere whose radius is about 0.4 of its atom's shortest bond.", "A label such as Zr1 counts that element's sites, in the structure's order.", "The values with spin–orbit coupling rest on a further run, with no atom moved and the spins started along c. All the others leave it out.", "Plain r²SCAN's moments in the antiferromagnetic metals that we tested were about right where the measured ones are large, but 1 to 2 μB too high where those are about 2 μB or less. Plain r²SCAN also gives moments, small or large, to many metals that have no magnetic order."], "caution": "Some of these results are doubtful; see the notes after them.", "values": {"magnetic_order": "antiferromagnetic", "kind_of_order_is_decided_in_this_method": true, "net_moment_μB_per_formula_unit": 0.0, "site_moments_μB": {"Zr1": [0.07, -0.07], "Zr2": [0.08, -0.08, 0.0], "V": [2.12, -2.12]}, "with_spin_orbit": {"sizes_of_spin_moments_μB": {"V": 2.12}}, "without_it_on_the_same_k_points": {"sizes_of_spin_moments_μB": {"V": 2.13}}, "list_of_orders": [{"order": "the ground state's order (spins opposed in half of the V–V pairs at 5.41 Å and all at 5.48 Å)", "energy_meV_per_magnetic_atom": -78}, {"order": "spins opposed in 3/4 of the V–V pairs at 5.41 Å and all at 5.48 Å", "energy_meV_per_magnetic_atom": -70}, {"order": "spins opposed in all of the V–V pairs at 5.41 Å and all at 5.48 Å", "energy_meV_per_magnetic_atom": -68}, {"order": "spins opposed in 1/4 of the V–V pairs at 5.41 Å and all at 5.48 Å", "energy_meV_per_magnetic_atom": -67}, {"order": "parallel spins", "energy_meV_per_magnetic_atom": 0}]}, "structure": {"cell": {"a": 5.414, "c": 5.457}, "sites": [["Zr", "1a", 0, 0, 0], ["Zr", "4k", 0.2468, 0.5, 0.2609], ["V", "1d", 0, 0, 0.5], ["Au", "2g", 0, 0.5, 0.7598]], "relaxed_in": "r²SCAN", "starting_structure": "a calculated one from the Open Quantum Materials Database"}, "ground_state": {"method": "r²SCAN", "program": "dft", "energy_above_hull_meV_per_atom": 31}, "notes_on_the_results": {"notes": ["By their coarse meshes of k-points, the list's energies can be several meV off.", "Spins are opposed in half of the V–V pairs at 5.41 Å and in all at 5.46 Å. The spins form alternating (101) layers, 3.8 Å apart.", "This is the lowest state found from nine collinear starts. The list's distances and energies, per V, are from rougher runs with fewer k-points, on the structure relaxed from parallel spins. With the two compared states relaxed and with the full k-points, this state lies 79 meV per V below parallel spins. The list leaves out further states, from −57 up."]}}